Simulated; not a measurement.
{"formula": "Hf2Cu", "space_group": "I4/mmm", "property": "relaxed structure and ground state", "method": {"name": "OFR2", "program": "VASP 6.6.1", "in_general": "The crystal is relaxed with density functional theory in VASP, a plane-wave PAW code, using OFR2, a meta-GGA functional that takes the density's Laplacian in place of the orbitals' kinetic energy, with spin. DFT starts from a learned potential's guess (PET-MAD or PET-OMat) where that lies near the starting structure, and from the starting structure too where the guess goes far. A few collinear magnetic orders are tried wherever a moment survives, and the relaxation keeps the starting symmetry unless such an order lowers it. All this is at 0 K, for perfectly ordered crystals, without zero-point energy, spin–orbit coupling, a Hubbard U or long-range dispersion forces. VASP gives the energies, forces and stresses, and our own optimiser moves the atoms and the cell, with the stress corrected for the finite cutoff. In our tests 14 of 17 magnets with up to four atoms gave a result, for 4 to 38 core-hours each, and most larger ones hadn't after three hours on 16 CPUs. Its stress missed its energy's slope by enough to move the volumes of elemental H, Mn and Fe by 4 to 5%, and its forces on Zr were noisy by up to 0.08 eV/Å. Two elements that it doesn't take here converged in it to energies that seem too low by over 0.1 eV per atom, and a compound could do the same.", "caveats": ["In our tests this functional took one or more elements, which it isn't run on, to energies that seem too low by over 0.1 eV per atom. A compound could do the same."]}, "values": {"volume_Å3_per_atom": 18.16, "density_g_per_cm3": 12.82, "formation_energy_eV_per_atom": -0.148, "band_gap_eV": 0.0, "magnetic_order": "none"}, "structure": {"cell": {"a": 3.142, "c": 11.038}, "sites": [["Hf", "4e", 0, 0, 0.344], ["Cu", "2a", 0, 0, 0]], "relaxed_in": "OFR2", "starting_structure": "a measured one from the Crystallography Open Database", "before_relaxation": {"space_group": "I4/mmm", "cell": {"a": 3.17, "c": 11.133}, "sites": [["Hf", "4e", 0, 0, 0.34], ["Cu", "2a", 0, 0, 0]]}}, "measured": ["Measured at an unlisted temperature: a = 3.170 Å and c = 11.133 Å (Transactions of the Metallurgical Society of AIME 224, 195, 1962; COD 1524980). The relaxed volume is 2.6% smaller. In the measured cell, the relaxed fractional coordinates put every atom within 0.05 Å of its measured place."], "notes_on_the_results": {"notes": ["Relaxed Hf₂Cu: space group I4/mmm, 3 atoms in the primitive cell, 18.16 Å³ per atom, 12.82 g/cm³", "Neighbours: Hf has 4 Cu at 2.81 Å and 9 Hf (4 at 3.04, 4 at 3.14 and 1 at 3.44 Å). Cu has 8 Hf at 2.81 Å and 4 Cu at 3.14 Å [distorted cuboctahedron].", "Formation energy: −0.148 eV per atom, from hcp Hf (space group P6_3/mmc) and fcc Cu (space group Fm-3m).", "Magnetism: no moments. No lower state came from starting with parallel spins.", "Band gap (OFR2): none, so it is a metal. The density of states at the Fermi level, averaged over about 0.1 eV, is 0.46 per eV per atom."]}, "run_times": {"this_calculation": ["VASP, OFR2 single point, 3 runs (3 atoms, light settings): from 42 s (400 k-points) to 77 s (400 k-points, spin-polarised) on 4 vCPUs (AMD EPYC), summing to 2.8 min.", "The learned potential PET-OMat, finite-difference Hessian to precondition DFT's relaxation, 2 runs (3 atoms): 7 to 12 s each on 4 vCPUs.", "VASP, OFR2 relaxation (3 atoms, 400 k-points, 4 steps): 2.6 min on 4 vCPUs (AMD EPYC).", "VASP, OFR2 relaxation (3 atoms, 1,944 k-points, 3 steps): 2.1 min on 16 vCPUs (AMD EPYC).", "VASP, OFR2 single point with band energies (3 atoms, 800 k-points, bands at 184 k-points): 1.7 min on 4 vCPUs (AMD EPYC).", "Together these used 64 vCPU-minutes."]}}